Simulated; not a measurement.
{"formula": "PbTe", "space_group": "Fm-3m", "property": "point defect", "of": {"defect": "Te vacancy"}, "method": {"name": "HSE06 supercell at one k-point, with the atoms relaxed from where r²SCAN+rVV10 left them after a search in PBEsol, and corrected for its size, with r²SCAN+rVV10's changes of energy in a larger supercell of 128 atoms", "program": "VASP 6.6.1, with our DFT code for the band gap and the permittivities, our DFT code for the step to the valence-band top, and pydefect 0.10.1 for the correction", "known_error": "Seven anion vacancies' levels were 0.5 eV from measured ones on average; those tests had no larger supercell and no relaxation in the hybrid. Any check of this hybrid's levels against measurement, here or in the notes, used r²SCAN's step from the supercell's highest filled level to the valence-band top. None was repeated with the hybrid's own step, which is used here. That step is calculated in our DFT code, and is taken to be the same in VASP."}, "notes": ["Charges from +2 to 0 were calculated, in a supercell of 54 atoms whose images lie 13.8 Å apart. There, at one mean-value k-point, away from Γ, VASP relaxed seven defect structures with PBEsol, and then, with r²SCAN+rVV10, the best at each charge that the defect held. A relaxation stops, often at its first step in the second functional, once it is predicted to gain under 4 meV more in the first or 8 meV in the second, and that gain is counted. One that runs out of steps may have up to 50 meV left. The size correction (after Kumagai and Oba) uses a static permittivity of over 200.", "The remaining notes are on the crystal's structure and ground state.", "The ground state's two gaps alone don't show whether spin–orbit coupling has inverted the bands.", "Without spin–orbit coupling, the gap in r²SCAN+rVV10 of a compound of Pb, Bi or Po can be far wider than the real one, as it is in PbTe and Bi₂Te₃.", "With spin–orbit coupling a gap in r²SCAN+rVV10 is usually too narrow, unless the bands are inverted, so it needn't be nearer the real one than the gap without."], "caution": "Some of these results are doubtful; see the notes after them.", "structure": {"cell": {"a": 6.492}, "sites": [["Pb", "4a", 0, 0, 0], ["Te", "4b", 0.5, 0.5, 0.5]], "relaxed_in": "r²SCAN+rVV10", "starting_structure": "a measured one from the Crystallography Open Database"}, "values": {"host_band_gap_eV": 1.15, "stable_charges": [2, 0], "further_charges_may_be_stable": true, "transition_levels": [{"charges": "+2/0", "above_valence_band_eV": 0.87, "below_conduction_band_eV": 0.28}]}, "ground_state": {"method": "r²SCAN+rVV10", "program": "our DFT code", "energy_above_hull_meV_per_atom": 0, "magnetic_order": "none"}, "notes_on_the_results": {"notes": ["VASP then relaxed the perfect cell and three of the defect's structures in HSE06, on the same lattice but without dispersion forces. The perfect cell's atoms hardly moved. The valence-band top is the perfect cell's highest level, moved by HSE06's own step from its k-point to the true top, and the gap of 1.1 eV is HSE06's by our DFT code. These values leave out spin–orbit coupling, which narrows the ground state's gap by 0.93 eV. The step from the perfect cell's highest filled level to the valence-band top is 0.33 eV, by two HSE06 runs in our DFT code on r²SCAN+rVV10's structures: the perfect supercell at its one k-point, and the crystal's own cell on a k-mesh. Having only one k-point shifts that level, usually downwards through the exact exchange, and counting the step from it cancels that error.", "With r²SCAN+rVV10, VASP also relaxed the states that are stable or nearly so in a larger supercell, of 128 atoms whose images lie 18.4 Å apart, and corrected them likewise. That changed their energies by −0.03 eV at +2, +0.05 eV at +1 and +0.15 eV at 0. HSE06 wasn't run in that cell, and its energies at those charges are given the same changes.", "As the Fermi level rises through the gap, the defect's charge goes from +2 to 0. (+2/0) lies 0.87 eV above the valence-band top and 0.28 eV below the conduction-band bottom. It takes more than one electron at once, but there the charge +1 lies 0.06 eV higher, so near that a negative U isn't shown. No negative state was found to be stable in the gap.", "Counting from the valence-band top, the study from r²SCAN+rVV10's energies, in the same gap, has (+2/0) at 0.78 eV.", "At a charge of +2, its 6 nearest Pb (at first 3.25 Å away) move about 0.25 Å outwards. At a charge of 0, its 6 nearest Pb (at first 3.25 Å away) move by up to 0.1 Å outwards and 0.6 Å inwards.", "The defect's own relaxation in HSE06 gained 0.02 eV at +2, 0.02 eV at +1 and 0.03 eV at 0.", "The following capture's numbers are only for information, and aren't settled, since one of its two states isn't counted as stable. At a charge of 0 the defect can capture a hole from the valence-band top, which frees 0.81 eV. The atoms then move, by 11.5 amu^½ Å in mass-weighted distance, and give 0.29 eV to phonons, so the emission peaks at 0.52 eV. Of that relaxation, 0.05 eV is the correction for the cell's size, mostly for the ions' polarisation beyond it. The motion and its forces are only those within the cell. By the forces that set off that motion, the phonons' mean energy is 6 meV, and so the Huang–Rhys factor is 48. That makes the band 0.10 eV wide at half its height in the cold, and 0.29 eV at 300 K. The two states' parabolas cross 0.24 eV up, which is the classical barrier to capture without light. Any error in HSE06's gap passes into these energies. This capture is at the level (+1/0), 0.81 eV above the valence-band top and 0.34 eV below the conduction-band bottom. That isn't among the levels above, since the state at a charge of +1 misses being stable by 0.06 eV where it comes nearest. In that state, with one unpaired electron and 66% of the atoms' spin on five Pb, its 6 nearest Pb (at first 3.25 Å away) move about 0.1 Å outwards.", "No run was made at a negative charge, since the search stops where PBEsol shows no level of the defect's own for more electrons, so such a state isn't ruled out.", "The study in r²SCAN has these doubts, which the hybrid hasn't tested. With the Fermi level at the conduction-band bottom, Pb on Te's site and a distant vacancy of Pb together may cost less, so there this vacancy may turn into such a pair."]}, "run_times": {"this_property": ["Our DFT code, r²SCAN single point, 2 runs (2 atoms): 3 s (8×8×8 k-mesh) and 6 s (5×5×5 k-mesh) on 4 vCPUs (Intel Xeon).", "Our DFT code, r²SCAN single point with band energies, 3 runs (2 atoms): from 3 s (5×5×5 k-mesh, bands at 47 k-points) to 5 s (5×5×5 k-mesh, bands at 13 k-points) on 4 vCPUs, summing to 12 s.", "Our DFT code, HSE06 single point with band energies (2 atoms, 6×6×6 k-mesh, bands at 1 k-point): 8 s on 16 vCPUs (AMD EPYC).", "Our DFT code, r²SCAN DFPT Γ-point phonons, permittivity and Born charges with their ground state (2 atoms, 7×7×7 k-mesh, 11×11×11 k-mesh for the density and further k-points of its own for the field's response): 38 s on 4 vCPUs (AMD EPYC).", "Our DFT code, r²SCAN DFPT Γ-point phonons with their ground state (2 atoms, 11×11×11 k-mesh): 12 s on 4 vCPUs (AMD EPYC).", "pydefect, finite-size charge corrections, 12 runs: 2 s each on 4 vCPUs, summing to 24 s.", "Our DFT code, HSE06 single point of the perfect supercell for the step to the valence-band top (54 atoms, 1 k-point): 22 s on 16 vCPUs (Intel Xeon).", "Our DFT code, HSE06 single point with band edges for the step to the valence-band top (2 atoms, 392 k-points): 8 s on 16 vCPUs (Intel Xeon).", "Its runs, timed or not, include those on the perfect crystal, and the semilocal search for the defect's structures."]}}